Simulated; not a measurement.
{"formula": "C24H28F10N2O6", "space_group": "P-1", "property": "spin–orbit splittings at the band edges", "method": {"name": "r²SCAN with spin–orbit coupling", "program": "dft", "known_error": "In our tests on 11 semiconductors with no atom heavier than tellurium, r²SCAN's split-off energies were typically 5% under the measured ones (in Carrier and Wei, arXiv:cond-mat/0403409), while its gaps are usually too narrow, and its spin splittings have had only one test against measurement (Sakano et al., arXiv:1205.3005)."}, "notes": ["The bands, and so the gap, were made self-consistent with spin–orbit coupling, with no atom moved.", "The crystal has an inversion, which with time reversal keeps every level twofold, so no band's spins are split.", "Coordinates of k are in the reciprocal axes of the conventional cell.", "The remaining notes are on the crystal's structure and ground state.", "In a crystal of molecules, the gap in r²SCAN+rVV10 was typically 35 to 45% narrower than by G₀W₀ in our tests."], "values": {"r²SCAN_gap_without_the_coupling_eV": 3.54, "r²SCAN_gap_with_the_coupling_eV": 3.54, "valence_top_at": "zone-boundary point k = (0.5, −0.5, 0)", "conduction_bottom_at": "zone-boundary point k = (0, 0, 0.5)", "valence_spin_splitting_meV": 0, "valence_spin_splitting_coefficient_α_eV_Å": 0, "conduction_spin_splitting_meV": 0, "conduction_spin_splitting_coefficient_α_eV_Å": 0}, "structure": {"cell": {"a": 9.126, "b": 9.45, "c": 9.221, "alpha": 102.86, "beta": 105.74, "gamma": 115.25}, "sites": [["C", "2i", 0.0041, 0.2166, 0.4764], ["C", "2i", 0.0008, 0.427, 0.6829], ["C", "2i", 0.0774, 0.738, 0.4313], ["C", "2i", 0.1087, 0.936, 0.1373], ["C", "2i", 0.1676, 0.3374, 0.4905], ["C", "2i", 0.1628, 0.5463, 0.6898], ["C", "2i", 0.1966, 0.2582, 0.9624], ["C", "2i", 0.2446, 0.504, 0.596], ["C", "2i", 0.2756, 0.9579, 0.121], ["C", "2i", 0.3537, 0.4181, 0.0998], ["C", "2i", 0.4719, 0.8554, 0.1682], ["C", "2i", 0.4848, 0.7144, 0.2084], ["H", "2i", 0.0114, 0.4162, 0.1352], ["H", "2i", 0.0923, 0.0421, 0.126], ["H", "2i", 0.1184, 0.937, 0.2585], ["H", "2i", 0.1623, 0.6253, 0.2007], ["H", "2i", 0.1811, 0.2733, 0.8453], ["H", "2i", 0.2198, 0.1525, 0.9566], ["H", "2i", 0.2627, 0.9457, -0.0039], ["H", "2i", 0.3491, 0.4172, 0.2173], ["H", "2i", 0.388, 0.0851, 0.2065], ["H", "2i", 0.3828, 0.2668, 0.7721], ["H", "2i", 0.4201, 0.0213, 0.7358], ["H", "2i", 0.467, 0.7139, 0.3217], ["H", "2i", 0.482, 0.8508, 0.0514], ["H", "2i", 0.4772, 0.4248, 0.1001], ["O", "2i", 0.0391, 0.2208, 0.9861], ["O", "2i", 0.3044, 0.8315, 0.1568], ["O", "2i", 0.3494, 0.5595, 0.0758], ["N", "2i", 0.0835, 0.5313, 0.2288], ["F", "2i", 0.0769, 0.9442, 0.6291], ["F", "2i", 0.2399, 0.8568, 0.4543], ["F", "2i", 0.2485, 0.295, 0.4032], ["F", "2i", 0.2409, 0.7097, 0.7892], ["F", "2i", 0.3979, 0.6243, 0.6061]], "relaxed_in": "r²SCAN+rVV10", "starting_structure": "a measured one from the Crystallography Open Database"}, "ground_state": {"method": "r²SCAN+rVV10", "program": "dft", "energy_above_hull_meV_per_atom": 365, "magnetic_order": "none"}, "notes_on_the_results": {"notes": ["Without the coupling, neither edge is a threefold level that lies clear of the other bands, so no split-off energy is given.", "The remaining notes are on the crystal's structure and ground state.", "Its volume ends 10% smaller and its cell's c ends 7% shorter than in the measured structure from which it began. The calculation leaves out thermal and zero-point expansion."]}, "run_times": {"this_property": ["r²SCAN single point, 2 runs (70 atoms): 16 s (3×3×3 k-mesh) and 46 s (4×4×4 k-mesh) on 16 vCPUs (Intel Xeon).", "r²SCAN single point with band energies, 2 runs (70 atoms, 3×3×3 k-mesh): 34 s (bands at 54 k-points) and 52 s (bands at 106 k-points) on 16 vCPUs (Intel Xeon).", "r²SCAN+SOC single point with band energies (70 atoms, 3×3×3 k-mesh, with a search for the band edges over many further k-points): 98 s on 16 vCPUs (Intel Xeon).", "Together these used 66 vCPU-minutes."]}}